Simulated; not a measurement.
{"formula": "Cs2Hg3I8", "space_group": "Cm", "property": "relaxed structure and ground state", "method": {"name": "PBEsol", "program": "VASP 6.6.1", "in_general": "The crystal is relaxed with density functional theory in VASP, a plane-wave PAW code, using PBEsol, a GGA functional, with spin. DFT starts from a learned potential's guess (PET-MAD or PET-OMat) where that lies near the starting structure, and from the starting structure too where the guess goes far. A few collinear magnetic orders are tried wherever a moment survives, and the relaxation keeps the starting symmetry unless such an order lowers it. All this is at 0 K, for perfectly ordered crystals, without zero-point energy, spin–orbit coupling, a Hubbard U or long-range dispersion forces. VASP gives the energies, forces and stresses, and our own optimiser moves the atoms and the cell, with the stress corrected for the finite cutoff.", "caveats": ["Spin–orbit coupling, which is left out, may narrow this gap. In our tests on 207 iodides, pooled over methods from PBE and r²SCAN to hybrids and G₀W₀, it took 0.2 eV off the gap in the median, and up to 0.5."]}, "structure": {"cell": {"a": 7.342, "b": 21.845, "c": 7.683, "beta": 109.72}, "sites": [["Cs", "4b", 0, 0.1318, 0], ["Hg", "2a", 0.2149, 0, 0.5366], ["Hg", "4b", 0.3543, 0.1932, 0.6297], ["I", "2a", 0.3045, 0, 0.9095], ["I", "2a", 0.8637, 0, 0.2655], ["I", "4b", 0.0042, 0.3077, 1.006], ["I", "4b", 0.4404, 0.3079, 0.4907], ["I", "4b", 0.4555, 0.0955, 0.4471]], "relaxed_in": "PBEsol", "starting_structure": "a calculated one from the Materials Project", "before_relaxation": {"space_group": "Cm", "cell": {"a": 7.494, "b": 22.362, "c": 7.89, "beta": 109.2}, "sites": [["Cs", "4b", 0, 0.1328, 0], ["Hg", "2a", 0.2146, 0, 0.5385], ["Hg", "4b", 0.3611, 0.1924, 0.6295], ["I", "2a", 0.3013, 0, 0.9017], ["I", "2a", 0.8767, 0, 0.2675], ["I", "4b", 0.0023, 0.3075, 0.9974], ["I", "4b", 0.451, 0.306, 0.4931], ["I", "4b", 0.4538, 0.0957, 0.4472]]}}, "values": {"volume_Å3_per_atom": 44.61, "density_g_per_cm3": 5.39, "formation_energy_eV_per_atom": -0.697, "band_gap_eV": 1.63, "least_direct_gap_eV": 1.63, "magnetic_order": "none"}, "notes_on_the_results": {"notes": ["Relaxed Cs₂Hg₃I₈: space group Cm, 13 atoms in the primitive cell, 44.61 Å³ per atom, 5.39 g/cm³", "Neighbours: Cs has 8 I at 3.84 to 4.15 Å [1 more I at 4.82 Å]. Hg1 and Hg2 have 4 I at 2.71 to 2.96 Å [HgI₄, with angles of 90 to 130°]. I1 and I2 have 1 Hg at 2.71 Å and 2 Cs at 3.85 Å. I3 has 1 Hg at 2.72 Å and 3 Cs (1 at 3.84, 1 at 3.89 and 1 at 3.92 Å). I4 has 2 Hg at 2.86 and 2.88 Å (101° apart) and 2 Cs at 4.01 and 4.15 Å. I5 has 2 Hg at 2.79 and 2.96 Å (98° apart) and 1 Cs at 3.98 Å.", "Formation energy: −0.697 eV per atom, from bcc Cs (space group Im-3m), solid Hg (space group R-3m) and solid I₂ (space group Cmce).", "Magnetism: no moments survive from a start with parallel spins.", "Band gap (PBEsol): 1.63 eV, direct, at Γ. Spin–orbit coupling, which is left out, may narrow this gap. In our tests on 207 iodides, pooled over methods from PBE and r²SCAN to hybrids and G₀W₀, it took 0.2 eV off the gap in the median, and up to 0.5."]}, "run_times": {"this_calculation": ["VASP, PBEsol single point (13 atoms, 12 k-points, spin-polarised, light settings): 81 s on 16 vCPUs (AMD EPYC).", "The learned potential PET-OMat, finite-difference Hessian to precondition DFT's relaxation, 2 runs (13 atoms): 8 to 10 s each on 4 vCPUs.", "VASP, PBEsol relaxation, 2 runs (13 atoms): 3.3 min (12 k-points, 5 steps) and 9.3 min (40 k-points, 3 steps) on 16 vCPUs (Intel Xeon).", "VASP, PBEsol single point with band energies (13 atoms, 20 k-points, bands at 58 k-points): 3.3 min on 16 vCPUs (Intel Xeon).", "Together these used 4.6 vCPU-hours."]}}